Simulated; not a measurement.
{"formula": "CeSI", "space_group": "Pbca", "property": "lattice thermal conductivity", "of": {"temperature_K": 300}, "method": {"name": "the phonons' Boltzmann equation with three-phonon, four-phonon and isotope scattering but none by spins, and wave-like tunnelling between branches, on forces from r²SCAN+rVV10", "program": "The DFT code, phono3py 4.13 and FourPhonon 1.3, with our own scripts for the force constants", "known_error": "In our test of r²SCAN near 300 K on 44 crystals that are bonded in three dimensions, it lay typically 13% above single crystals' measured values and 50% above polycrystals', and one in ten was off by a factor of 2. None of those was a metal or a magnet, or held hydrogen."}, "notes": ["The conductivity is a mean over directions, for the perfect lattice as it is at 0 K, whether or not that survives to this temperature.", "The force constants were fitted to the forces in 58 randomly displaced supercells, with Born charges found by perturbation theory with PBEsol+U, on the crystal as relaxed in that, with a U of 4 eV on Ce.", "The forces are those of the ferromagnetic state that was calculated, at 0 K. Heat that the spins carry is left out, and so is their scattering of phonons. That scattering would lower the lattice's part, above all where the spins are disordered. In our test at 300 K, MnF₂, MnO and MnTe, and NiO and Fe₂O₃ with a U, came out at 0.7 to 1.4 times their measured conductivities, but Cr₂O₃ at 3.4 times.", "The strongest bonds set the cubic forces' share, which says little of a loosely held atom.", "The carriers' medians are weighted by the heat that each mode carries, and that of the free path needn't be the product of the other two. These medians follow whichever modes still carry the heat, so more scattering can raise them.", "Branches are counted from the lowest at each wavevector.", "The phonons' mesh has 315 wavevectors, and a listed mode's share of the heat is that of all its equivalent wavevectors together. The modes nearest Γ also stand for the longer waves that the mesh misses, so their shares, and those of the lowest frequencies, depend on the mesh.", "Tunnelling between branches is in the conductivity, and is left out of the shares of the heat and of the medians.", "The heat capacity and the diffusivity too are the vibrations' alone.", "Wavevectors q are in the reciprocal axes of the conventional cell.", "The values leave out spin–orbit coupling.", "The remaining notes are on the crystal's structure and ground state.", "A real form can lie above another if it is made at high pressure or temperature. DFT can also misrank two forms, as r²SCAN puts rutile above anatase, and hcp Co above bcc.", "r²SCAN leaves the 4f electron of trivalent Ce at the Fermi level, which can make an insulator a metal. A partly filled 4f shell has several states in r²SCAN, and a calculation can end in one that is up to 0.1 eV per atom above the lowest.", "r²SCAN+rVV10 can choose the wrong magnetic order, or give one to a crystal that really has none."], "caution": "Some of these results are doubtful; see the notes after them.", "values": {"conductivity_W_per_m_K": 1.3, "conductivity_by_axis_W_per_m_K": {"a": 1.5, "b": 0.84, "c": 1.6}, "isotopically_pure_conductivity_W_per_m_K": 1.3, "conductivity_in_100_nm_grains_W_per_m_K": 1.1, "conductivity_by_axis_within_one_100_nm_grain_W_per_m_K": {"a": 1.3, "b": 0.64, "c": 1.3}, "frequency_below_which_heat_is_carried_in_100_nm_grains_cm-1": {"50%": 50, "90%": 212}, "percent_of_heat_by_the_lowest_three_branches_in_100_nm_grains": 38, "lattice_thermal_diffusivity_mm2_per_s": 1.0, "isochoric_heat_capacity_MJ_per_m3_K": 1.28, "heat_carriers": {"median_free_path_nm": 8.5, "median_speed_km_per_s": 1.5, "median_lifetime_ps": 7.0, "percent_of_heat_capacity_that_carries_half_the_heat": 2.7}, "frequency_below_which_heat_is_carried_cm-1": {"50%": 38, "90%": 198}, "percent_of_heat_by_frequency_cm-1": {"0 to 25": 30, "25 to 50": 28, "50 to 75": 13, "75 to 100": 8, "100 to 125": 5, "125 to 150": 3, "150 to 175": 0, "175 to 200": 2, "200 to 225": 3, "225 to 250": 3, "over 250": 4}, "percent_of_heat_by_branch": {"1": 18, "2": 18, "3": 11, "4": 3, "5": 2, "6": 1, "7 to 72": 45}, "modes_that_carry_the_most_heat": [{"branch": 3, "at": "q = (0, 1/5, 0)", "equivalent_wavevectors": 2, "frequency_cm-1": 14, "speed_km_per_s": 3.0, "lifetime_ps": 82, "percent_of_heat": 3.4}, {"branch": 1, "at": "q = (0, 1/5, 1/7)", "equivalent_wavevectors": 4, "frequency_cm-1": 13, "speed_km_per_s": 2.0, "lifetime_ps": 54, "percent_of_heat": 2.4}, {"branch": 2, "at": "q = (1/9, 0, 0)", "equivalent_wavevectors": 2, "frequency_cm-1": 11, "speed_km_per_s": 2.1, "lifetime_ps": 91, "percent_of_heat": 2.3}, {"branch": 1, "at": "q = (0, 0, 1/7)", "equivalent_wavevectors": 2, "frequency_cm-1": 13, "speed_km_per_s": 2.0, "lifetime_ps": 56, "percent_of_heat": 1.6}, {"branch": 1, "at": "q = (1/9, 1/5, 1/7)", "equivalent_wavevectors": 8, "frequency_cm-1": 16, "speed_km_per_s": 1.9, "lifetime_ps": 25, "percent_of_heat": 1.6}, {"branch": 2, "at": "q = (1/9, 0, 1/7)", "equivalent_wavevectors": 4, "frequency_cm-1": 17, "speed_km_per_s": 2.0, "lifetime_ps": 38, "percent_of_heat": 1.6}, {"branch": 3, "at": "q = (1/9, 0, 0)", "equivalent_wavevectors": 2, "frequency_cm-1": 17, "speed_km_per_s": 3.0, "lifetime_ps": 30, "percent_of_heat": 1.4}, {"branch": 2, "at": "q = (1/9, 1/5, 1/7)", "equivalent_wavevectors": 8, "frequency_cm-1": 19, "speed_km_per_s": 1.9, "lifetime_ps": 22, "percent_of_heat": 1.4}], "heat_capacity_weighted_anharmonic_linewidth_percent_of_frequency": 2.2, "cubic_forces_at_classical_thermal_displacements_percent_of_harmonic": 18, "four_phonon_percent_of_heat_carrying_phonons_scattering": 6, "tunnelling_percent_of_conductivity": 13}, "structure": {"cell": {"a": 7.041, "b": 14.353, "c": 7.34}, "sites": [["Ce", "8c", 0.2425, 0.0839, 0.0289], ["S", "8c", -0.0004, 0.5242, 0.7576], ["I", "8c", 0.1835, 0.6989, 0.4072]], "relaxed_in": "r²SCAN+rVV10", "starting_structure": "a measured one from the Crystallography Open Database"}, "ground_state": {"method": "r²SCAN+rVV10", "program": "dft", "energy_above_hull_meV_per_atom": 6, "magnetic_order": "ferromagnetic", "kind_of_order_is_decided_in_this_method": false}, "notes_on_the_results": {"notes": ["The conductivity would be 6% higher without four-phonon scattering, and unchanged in the relaxation-time approximation.", "Our own correction for the longest sound waves, which phono3py's mesh samples poorly, gives 9% of the conductivity.", "The grains' walls are taken to scatter every phonon. The conductivity in grains includes 0.16 W/(m K) of tunnelling, which was calculated again with the walls' scattering added to the modes' widths. The values by axis within one grain include tunnelling.", "Tunnelling isn't calculated again for the mean values without four-phonon scattering and with one isotope of each element, but is held at 0.16 W/(m K).", "By the fitted force constants, the lowest optical mode at Γ is 29 cm⁻¹, moving the atoms mostly along a, with 78% of its kinetic energy on Ce and 16% on S; and the lowest mode of the waves that double the cell, at q = (0, 1/2, 0), is 17 cm⁻¹, moving the atoms mostly along a, with 46% of its kinetic energy on Ce, 44% on I and 10% on S. Under 40 cm⁻¹ the fit can be off by tens of cm⁻¹, and can hide a weak instability. A mode can be low because its atoms are heavy, so these shares needn't show which atom is held most loosely.", "The fitted force constants give no imaginary phonon.", "Its stability wasn't tested further by a spectrum from frozen waves.", "The remaining notes are on the crystal's structure and ground state.", "The crystal lies 6 meV per atom above another structure of this formula, one built by analogy with a form of SmSI, in space group R-3m.", "The magnetic order is undecided, since the lowest states are too close to rank with confidence.", "Beside the open 4f shell of trivalent Ce, the gap in r²SCAN+rVV10 usually opens at the 4f levels, and one of this size was typically a third of HSE06's in our tests."]}, "run_times": {"this_property": ["Drawing of randomly displaced supercells: 2 s on 4 vCPUs (AMD EPYC).", "r²SCAN+rVV10 single point, 60 runs (spin-polarised): from 2.0 min (72 atoms, 3 k-points) to 46 min (120 atoms, 6 k-points) on 16 vCPUs, summing to 12 h.", "r²SCAN+rVV10 single point, 2 runs (120 atoms, 8 k-points, spin-polarised): 25 to 28 min each on 32 vCPUs (Intel Xeon).", "PBEsol+U single point, with its SCF unconverged (24 atoms, 18 k-points, spin-polarised): 22 min on 4 vCPUs (Intel Xeon).", "PBEsol+U single point, 2 runs (24 atoms, spin-polarised): 98 s (64 k-points) and 11 min (18 k-points) on 16 vCPUs.", "PBEsol+U single point, 3 runs (24 atoms, spin-polarised): from 70 s (8 k-points, light settings) to 4.6 min (18 k-points) on 4 vCPUs (Intel Xeon), summing to 7.9 min.", "PBEsol+U search for the lowest filling of the orbitals, 2 runs (24 atoms, 4 k-points, spin-polarised, light settings): 91 s to 20 min each on 4 vCPUs (Intel Xeon).", "PBEsol+U relaxation (24 atoms, 18 k-points, spin-polarised, 6 steps): 5.2 min on 16 vCPUs (Intel Xeon).", "PBEsol+U single point with band energies, 2 runs (24 atoms, 64 k-points, spin-polarised): 49 s (bands at 4 k-points) and 2.5 min (bands at 36 k-points) on 16 vCPUs.", "PBEsol+U DFPT permittivity and Born charges with their ground state (24 atoms, 24 k-points, 192-point k-mesh for the field's response in a reduced basis, spin-polarised): 9.5 min on 16 vCPUs (AMD EPYC).", "phono3py and FourPhonon, phonon Boltzmann transport with three-phonon scattering and randomly sampled four-phonon processes, after a fit of force constants to given forces (24 atoms, 315 three-phonon q-points): 5.8 min on 16 vCPUs (AMD EPYC).", "Together these used 230 vCPU-hours."]}}